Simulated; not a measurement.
{"formula": "Ti3TeSe6", "space_group": "P-3m1", "property": "relaxed structure and formation energy", "method": {"name": "r²SCAN+rVV10", "program": "dft", "known_error": "On layered crystals in our tests, it missed measured formation enthalpies by 0.08 eV per atom and volumes by 1.9% on average. Its competing phases and elements may have used any of our builds. Put on one zero, their energies agreed within 0.13 meV per atom in nine of ten, but about one magnetic run in fifty ended in another state."}, "notes": ["The values with spin–orbit coupling rest on a further run, with no atom moved and the spins started along c. All the others leave it out.", "The hull is built from a list of measured and predicted phases of these elements, in the same method. Most of those were relaxed by a learned potential and then loosely by DFT, which in a few left the potential's cell as it was.", "In our tests the cohesive energies of 22 transition metals missed by 0.4 eV per atom on average, and a compound carries its elements' errors in proportion.", "The states at the Fermi level are averaged over about 0.1 eV.", "A label such as Ti1 counts that element's sites, in the structure's order.", "The formation energy is relative to ω-Ti (lower in r²SCAN+rVV10 than its usual form), trigonal Te and trigonal Se.", "Our list of phases has no other structure of this formula, so none was compared."], "caution": "Some of these results are doubtful; see the notes after them.", "structure": {"cell": {"a": 3.489, "c": 22.381}, "sites": [["Ti", "1a", 0, 0, 0], ["Ti", "2c", 0, 0, 0.2745], ["Te", "1b", 0, 0, 0.5], ["Se", "2d", "1/3", "2/3", 0.069], ["Se", "2d", "1/3", "2/3", 0.3436], ["Se", "2d", "1/3", "2/3", 0.7946]], "relaxed_in": "r²SCAN+rVV10", "before_relaxation": {"source": "a calculated one from the Open Quantum Materials Database", "space_group": "P-3m1", "cell": {"a": 3.469, "c": 23.389}, "sites": [["Ti", "1a", 0, 0, 0], ["Ti", "2c", 0, 0, 0.2845], ["Te", "1b", 0, 0, 0.5], ["Se", "2d", "1/3", "2/3", 0.0675], ["Se", "2d", "1/3", "2/3", 0.3517], ["Se", "2d", "1/3", "2/3", 0.7831]]}}, "values": {"formation_energy_eV_per_atom": -1.085, "energy_above_hull_meV_per_atom": 88, "cohesive_energy_eV_per_atom": 4.43, "band_gap_eV": 0.0, "states_at_fermi_level_per_eV_per_atom": 0.3, "unenhanced_sommerfeld_coefficient_mJ_per_K2_per_mol_of_atoms": 0.72, "density_g_per_cm3": 5.24, "volume_Å3_per_atom": 23.59, "magnetic_order": "ferromagnetic", "kind_of_order_is_decided_in_this_method": false, "formation_energy_with_spin_orbit_eV_per_atom": -1.091, "band_gap_with_spin_orbit_eV": 0.0, "states_at_fermi_level_with_spin_orbit_per_eV_per_atom": 0.29, "dimensions_of_bonding": 2, "is_polar": false, "nearest_neighbours_Å": {"Ti–Se": 2.54, "Te–Te": 3.49}, "neighbours": {"Ti1": "6 Se at 2.54 Å [TiSe₆ octahedron, angles 87 to 93°]", "Ti2": "6 Se at 2.54 Å [TiSe₆ octahedron, angles 87 to 93°]", "Te": "6 Te at 3.49 Å", "Se1": "3 Ti at 2.54 Å", "Se2": "3 Ti at 2.54 Å", "Se3": "3 Ti at 2.54 Å"}, "shortest_distances_of_other_pairs_Å": {"Ti–Ti": 3.49}, "lowest_mixture_of_other_formulas": [{"formula": "TiSe2", "space_group": "P-3m1", "share_of_atoms": 0.9, "formation_energy_eV_per_atom": -1.304, "structure_is_from": "the Materials Project"}, {"formula": "Te", "share_of_atoms": 0.1}], "energy_above_that_mixture_meV_per_atom": 88}, "notes_on_the_results": {"notes": ["DFT reaches this structure both by itself and after a learned potential has taken the relaxation's first steps. No distortion of lower symmetry was looked for, except any that an order of spins or orbitals brings, so the crystal may be unstable against one.", "In a separate calculation of its elastic constants at 0 K, a strain lowered the structure's energy, so it came out mechanically unstable. These values are for it undistorted.", "Through its 6 Se, each Ti shares edges with 6 Ti. That count leaves out Te.", "The strongest bonds, judged by their lengths, form layers, and the shortest contact between those is Se–Se at 3.66 Å.", "The magnetic order is undecided, since the lowest states are too close to rank with confidence. DFT often gives a metal weak moments that the real one lacks, so this one's may not be real."]}, "run_times": {"relaxation_and_ground_state": ["The learned potential PET-MAD, first guess at the structure, which DFT may not use (10 atoms): 14 s on 4 vCPUs (AMD EPYC).", "r²SCAN+rVV10 single point, 3 runs (10 atoms): from 12 s to 14 s (both of those: 49 k-points, spin-polarised) on 4 vCPUs (AMD EPYC), summing to 39 s.", "r²SCAN+rVV10 single point, 7 runs (spin-polarised, light settings): from 7 s (10 atoms, 242 k-points) to 3.0 min (20 atoms, 144 k-points) on 16 vCPUs (AMD EPYC), summing to 8.0 min.", "r²SCAN+rVV10 relaxation, 4 runs (spin-polarised): from 16 s (10 atoms, 144 k-points, 5 steps) to 35 s (20 atoms, 225 k-points, 2 steps) on 16 vCPUs (AMD EPYC), summing to 88 s.", "r²SCAN+rVV10 single point with band energies (10 atoms, 450 k-points, bands at 107 k-points, spin-polarised): 24 s on 16 vCPUs (AMD EPYC).", "r²SCAN+rVV10 single point with density of states (10 atoms, 144 k-points, 1,152-point k-mesh for the density of states, spin-polarised): 19 s on 16 vCPUs (AMD EPYC).", "r²SCAN+rVV10+SOC single point with density of states (10 atoms, 144 k-points, 1,152-point k-mesh for the density of states): 46 s on 16 vCPUs (AMD EPYC).", "Together these used 3.0 vCPU-hours."]}}